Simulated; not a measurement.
{"formula": "Rb3KAu6S5", "space_group": "P31m", "property": "Bader charges", "method": {"name": "r²SCAN+rVV10, with Bader's analysis of the density", "program": "our DFT code", "known_error": "In our tests on over 100 crystals, our DFT code's and VASP's mean charges of an element differed by 0.01 e in the median, and by about 0.3 e at most, in perchlorates, where our DFT code's match a calculation with all the electrons."}, "notes": ["Sites are numbered by element in the order of the structure's list, and are given only where an element's atoms differ by 0.05 e or more.", "A Bader charge is not an oxidation state: in a salt it's usually smaller, and in an alloy it also counts how the atoms share the space.", "Our own script averages the atoms' charges, and gives any maximum of the density on a bond between two like atoms of a non-metal or metalloid to those atoms.", "The values leave out spin–orbit coupling.", "The remaining notes are on the crystal's structure and ground state.", "The gap in r²SCAN+rVV10 is typically 20 to 30% too narrow, by our tests."], "values": {"mean_charges_e": {"Rb": 0.82, "K": 0.85, "Au": -0.03, "S": -0.63}, "charges_of_unlike_sites_e": {"S1": -0.52, "S2": -0.7}, "mean_basin_volumes_Å3": {"Rb": 26.7, "K": 23.7, "Au": 29.9, "S": 28.1}}, "structure": {"cell": {"a": 10, "c": 4.896}, "sites": [["Rb", "3c", 0.406, 0, 0], ["K", "1a", 0, 0, 0.3145], ["Au", "6d", 0.1722, 0.725, 0.524], ["S", "2b", "1/3", "2/3", 0.274], ["S", "3c", 0.7646, 0, 0.7773]], "relaxed_in": "r²SCAN+rVV10", "starting_structure": "a calculated one, made by putting other elements into a structure from the Materials Project or the Crystallography Open Database and relaxing it with the learned potential PET-OMat"}, "ground_state": {"method": "r²SCAN+rVV10", "program": "our DFT code", "energy_above_hull_meV_per_atom": 24, "magnetic_order": "none"}, "run_times": {"this_property": ["Our DFT code, r²SCAN+rVV10 single point with Bader charges (15 atoms, 128 k-points): 69 s on 4 vCPUs (Intel Xeon)."]}}